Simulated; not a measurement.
{"formula": "Ir3Sn2Ge2", "space_group": "C2/m", "property": "Mössbauer parameters", "of": {"nucleus": "119Sn"}, "method": {"name": "r²SCAN", "program": "dft", "known_error": "In our tests its isomer shifts missed 27 measured ones by 0.12 mm/s on average, and its splittings were typically a quarter off, and too large for tin(II)."}, "notes": ["The parameters are for atoms at rest. Velocities are for the γ ray of 23.87 keV. The splitting has the sign of eQVzz, for the excited level's tabulated quadrupole moment Q of −132 mb (Stone, IAEA, INDC(NDS)-0833, 2021).", "The isomer shift is against CaSnO₃ or SnO₂, from the density at the nucleus by a straight line that is fitted to the measured shifts of 27 sites. How well it ranks similar crystals hasn't been tested.", "Spin–orbit coupling is left out, which can move the gradients at and beside Ir and Sn. In our tests it moved some heavy elements' by next to nothing, and Bi's in Bi₂Se₃ by over half."], "values": {"sites": {"Sn": {"isomer_shift_mm_per_s": 1.79, "quadrupole_splitting_mm_per_s": -1.39, "Vzz_1e21_V_per_m2": 15.6, "asymmetry": 0.68, "Vzz_axis": "along a"}}}, "structure": {"cell": {"a": 12.589, "b": 3.782, "c": 6.224, "beta": 118.94}, "sites": [["Ir", "2a", 0, 0, 0], ["Ir", "4i", 0.2622, 0, 0.1938], ["Sn", "4i", 0.3606, 0, 0.6842], ["Ge", "4i", 0.1014, 0, 0.7415]], "relaxed_in": "r²SCAN", "starting_structure": "a calculated one from the Alexandria database"}, "ground_state": {"method": "r²SCAN", "program": "dft", "energy_above_hull_meV_per_atom": 110, "magnetic_order": "none"}, "notes_on_the_results": {"notes": ["By Löwdin's projections, Sn's valence shell holds 1.44 s and 2.47 p electrons, of which the p orbital along the axis of Vzz holds 0.72 electrons, and the two across it 0.87 each on average. These counts move charge from anions to cations, so they compare only between sites with like neighbours, and to about 0.03 electron. In our tests an imbalance of under 0.2 electron followed the gradient poorly. In a few test crystals an s electron was worth about +3.6 mm/s of shift, and a p electron −0.4."]}, "run_times": {"this_property": ["r²SCAN single point with electric field gradients, 2 runs (7 atoms): 24 s (1,536 k-points) and 34 s (3,072 k-points) on 16 vCPUs (Intel Xeon).", "r²SCAN single point (7 atoms, 784 k-points): 8 s on 16 vCPUs (AMD EPYC).", "Together these used 18 vCPU-minutes."]}}